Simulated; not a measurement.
{"formula": "Ba6AsP2Cl3", "space_group": "C2/m", "property": "refractive index and optical absorption", "method": {"name": "r²SCAN+rVV10 by independent particles, moved to HSE06's gap, without excitons, local fields, phonons or spin–orbit coupling", "program": "dft", "known_error": "In our tests on 54 crystals with direct gaps over 1.2 eV, it missed the refractive index measured below the gap by 3% on average, while Abbe numbers were about a quarter too high, and absorption near the edge was often only half the measured."}, "notes": ["The onsets share the error of HSE06's gap. In our tests on 150 semiconductors to which it gave 1 to 4 eV, HSE06 missed the measured gap by 0.3 eV on average, and was up to about 1 eV too narrow in ionic ones.", "Coordinates of k are in the reciprocal axes of the conventional cell.", "The remaining notes are on the crystal's structure and ground state.", "The gap in r²SCAN+rVV10 is typically 20 to 30% too narrow, by our tests."], "structure": {"cell": {"a": 8.091, "b": 14.015, "c": 7.914, "beta": 109.93}, "sites": [["Ba", "4i", 0.2615, 0, 0.7714], ["Ba", "8j", 0.2448, 0.1688, 0.2279], ["As", "2a", 0, 0, 0], ["P", "4g", 0, 0.3334, 0], ["Cl", "2d", 0, 0.5, 0.5], ["Cl", "4h", 0, 0.1664, 0.5]], "relaxed_in": "r²SCAN+rVV10", "starting_structure": "a calculated one from the Alexandria database"}, "values": {"refractive_index_at_long_wavelengths": 2.33, "electronic_permittivity": 5.45, "refractive_index_at_589_nm": 2.68, "birefringence_at_long_wavelengths": 0.016, "birefringence_at_589_nm": 0.008, "abbe_number": null, "onset_of_direct_absorption_at_1_per_μm_eV": 1.81, "onset_above_band_gap_eV": 0.03, "onset_of_direct_absorption_at_10_per_μm_eV": 2.49, "direct_absorption_at_589_nm_per_μm": 7.2, "efficiency_of_an_ideal_solar_cell_0.5_μm_thick_by_direct_absorption_percent": 26.2}, "ground_state": {"method": "r²SCAN+rVV10", "program": "dft", "energy_above_hull_meV_per_atom": 0, "magnetic_order": "none"}, "notes_on_the_results": {"notes": ["Every transition is moved up by 0.48 eV, which makes the least direct gap 1.80 eV, as in HSE06. The band gap in HSE06 is 1.77 eV, and without phonons nothing is absorbed between the two.", "The transition across r²SCAN+rVV10's least direct gap, at the zone-boundary point k = (0.5, 0.5, −0.5), is weak: its Kane energy 2|p|²/m is 0.45 eV, as a mean over polarisations. The first transition at that point whose mean Kane energy is 1 eV or more lies 1.63 eV higher.", "Some polarisation reaches 1 per μm at 1.80 eV, and at 1.91 eV all of them do, a spread of 0.11 eV. The first polarisation lies along a and the last perpendicular to the ab plane, 90° apart.", "Up to 9 eV, the mean ε₂, smoothed by 0.1 eV, has 6 peaks, of which the lowest in energy and the most prominent are 4.1 at 3.0 eV, 4.5 at 4.1 eV, 5.6 at 5.7 eV and 5.5 at 6.8 eV.", "Light of 589 nm lies above the direct gap, so the index there is the real part of a complex one, which we haven't tested and which can change fast with the wavelength. The mean index doesn't rise from 656 nm to 486, where it is 2.76 and 2.70, so it has no Abbe number.", "Sunlight (AM1.5G) offers 20.3 mA/cm² above the band gap of 1.77 eV, of which a film 500 nm thick on a mirror, with no reflection at its front, absorbs 19.3. With only the radiative loss of a perfect absorber with that gap, a film's efficiency would be 26.2%."]}, "run_times": {"this_property": ["HSE06 single point with band energies (12 atoms, 36 k-points, bands at 5 k-points): 31 s on 32 vCPUs (Intel Xeon).", "r²SCAN+rVV10 single point with independent-particle optics (12 atoms, 36 k-points, 155 bands, k·p interpolation between the k-points): 3.2 min on 4 vCPUs (Intel Xeon).", "r²SCAN+rVV10 single point with independent-particle optics (12 atoms, 36 k-points, 1 k-point for the optics, 51 empty bands): 76 s on 4 vCPUs (Intel Xeon).", "Together these used 35 vCPU-minutes."]}}